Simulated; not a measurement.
{"formula": "Ca2Ir4ZnSi3", "space_group": "P-4m2", "property": "Mössbauer parameters", "of": {"nucleus": "193Ir"}, "method": {"name": "r²SCAN", "program": "dft", "known_error": "These runs use's own PAW data, which differ from the ground state's."}, "notes": ["Spin–orbit coupling is left out, which can move the gradients at and beside Ir. In our tests it moved some heavy elements' by next to nothing, and Bi's in Bi₂Se₃ by over half."], "structure": {"cell": {"a": 4.126, "c": 9.914}, "sites": [["Ca", "2g", 0, 0.5, 0.2515], ["Ir", "1a", 0, 0, 0], ["Ir", "1b", 0.5, 0.5, 0], ["Ir", "2g", 0, 0.5, 0.6361], ["Zn", "1c", 0.5, 0.5, 0.5], ["Si", "1d", 0, 0, 0.5], ["Si", "2g", 0, 0.5, 0.8751]], "relaxed_in": "r²SCAN", "starting_structure": "a calculated one from the Alexandria database"}, "values": {"sites": {"Ir1": {"isomer_shift_mm_per_s": 0.11, "quadrupole_splitting_mm_per_s": 3.18, "Vzz_1e21_V_per_m2": 20.6, "asymmetry": 0, "Vzz_axis": "along c"}, "Ir2": {"isomer_shift_mm_per_s": 0.08, "quadrupole_splitting_mm_per_s": 3.28, "Vzz_1e21_V_per_m2": 21.3, "asymmetry": 0, "Vzz_axis": "along c"}, "Ir3": {"isomer_shift_mm_per_s": 1.41, "quadrupole_splitting_mm_per_s": -2.66, "Vzz_1e21_V_per_m2": -16.3, "asymmetry": 0.6, "Vzz_axis": "along c (towards a neighbouring Si)"}}, "mean_isomer_shift_mm_per_s": 0.76}, "ground_state": {"method": "r²SCAN", "program": "dft", "energy_above_hull_meV_per_atom": 24, "magnetic_order": "none"}, "notes_on_the_results": {"notes": ["The parameters are for atoms at rest. Velocities are for the γ ray of 73 keV. The splitting has the sign of eQVzz, for the ground level's tabulated quadrupole moment Q of +751 mb (Stone, IAEA, INDC(NDS)-0833, 2021). A site's number counts its element's sites in the structure's order.", "By Löwdin's projections in the DFT code, Ir1's d orbitals hold 8.14 electrons, and dxy + dx²−y² − (dxz + dyz)/2 − dz² is −0.26, with z along the axis of Vzz; Ir2's d orbitals hold 8.15 electrons, and dxy + dx²−y² − (dxz + dyz)/2 − dz² is −0.27, with z along the axis of Vzz; Ir3's d orbitals hold 8.34 electrons, and dxy + dx²−y² − (dxz + dyz)/2 − dz² is +0.13, with z along the axis of Vzz. These counts move charge from anions to cations, so they compare only between sites with like neighbours, and to about 0.03 electron. A positive imbalance makes Vzz more positive, but uneven p orbitals, which aren't counted, often outweigh it.", "The isomer shift is against Ir metal, from the density at the nucleus by a straight line that is fitted to the measured shifts of 7 sites. So few sites make the known error itself unsure, and five of them are complex ions, which we calculated in salts of our own choice."]}, "run_times": {"this_property": ["r²SCAN single point with electric field gradients (10 atoms, 2,352 k-points): 2.1 min on 4 vCPUs (Intel Xeon).", "r²SCAN single point with electric field gradients on a coarser k-mesh as a check (10 atoms, 1,152 k-points): 46 s on 4 vCPUs (Intel Xeon).", "r²SCAN single point (10 atoms, 576 k-points): 39 s on 4 vCPUs (AMD EPYC).", "Together these used 14 vCPU-minutes."]}}